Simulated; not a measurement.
{"property": "XPS core-level shifts at a defect", "host": "wurtzite AlN", "formula": "AlN", "space_group": "P6_3mc", "defect": "an interstitial H", "symbol": "H_i(-1)", "charge": -1, "series": ["Core-level shifts of the host's atoms around an interstitial guest in wurtzite AlN"], "method": "Every value is calculated by DFT, and not measured, in the plane-wave PAW program VASP 6.6.1. The cell has 160 sites, on a lattice from r²SCAN in our DFT code, with one mean-value k-point, a cutoff of 410 eV and the PAW files Al_GW, H and N. The start is the lowest state of this charge in an earlier search of many sites, shapes and spins, in r²SCAN and HSE06. Its relaxation is in the meta-GGA r²SCAN, as a closed shell. That state's bonds, charges and core levels are used to choose at most three atoms, within 5.5 Å of the defect. On that structure, r²SCAN, the screened hybrid HSE06 and the GGA PBEsol give each one's binding energy as the difference of two total energies (ΔSCF), without and with a whole core hole. Its electron leaves the cell, the valence electrons relax, and the atoms and the other core electrons are held. The hole has no spin, and there is no spin–orbit coupling. Such an energy holds a constant of the PAW file, so only its shift is given, from a reference in the same supercell. Our own code aligns each cell with the perfect one by its far atoms' core levels, and takes out the potential of a charged defect's images, as Kumagai and Oba's point charges (Phys. Rev. B 89, 195205) in the crystal's calculated static permittivity. Bader charges are from critic2, with the smooth valence density summed in the whole density's basins, so they can differ from all-electron ones. The warm-ups start from neutral atoms' density, which in a charged cell draws a harmless warning from VASP's mixer (BRMIX).", "definitions": "A positive shift is to a higher binding energy. It's that between two peaks of one sample, with one Fermi level, in the limit of few defects. A defect that moves the Fermi level also moves all the peaks together, which isn't counted. A charged defect's own potential is counted, with no screening by free carriers or by a nearby defect of the other sign. The initial-state part is from the Kohn–Sham core level in the ground state, and the screening part is the rest, which is negative where the electrons screen the hole better than at the reference. The final state is the one that an SCF with a closed shell reached, and there are no satellites, widths or intensities. Few atoms lie beside a dilute defect, so a shift doesn't show that its peak could be seen. A small v is a vacancy.", "lab_check": "This method missed its lab check, whose mark was a mean miss of 25%. On 36 shifts of a host's atom with one or two known bonds changed, r²SCAN's mean miss was 0.63 eV, or 56% of the measured shifts' mean size (59% in HSE06 and 52% in PBEsol). Of the 34 that were measured at 0.3 eV or more, it gave 33 the right sign and 1 almost no shift, but it gave the smaller shift of Si–H in silicon the wrong sign. All are lines of O, C, Si, Ge or As, so no metal's line was checked, and none was measured at a lone defect in a bulk crystal. They are of the same bond at a surface, at an interface or in a film, where its strain, screening and charge differ. Our shift was too large in 13 of the 14 where our defect was charged (mostly O–H), and too small in 15 of the 22 where it was neutral. On 6 shifts between two forms of a guest, mostly in heavily doped or implanted samples, r²SCAN's mean miss was 2.55 eV (89%), with every sign right. Most of that miss is from two shifts in SiO₂ between forms of opposite charge, which it made about 2.5 times too large.", "known_error": "In our tests in r²SCAN, a cell about twice as large moved 35 shifts at 16 charged defects by a mean 0.02 eV (1.5% of their mean size) and at most 0.08, and 12 shifts at 6 neutral ones by a mean 0.04 eV (6%) and at most 0.15, at a deep defect in silicon. A cutoff of 600 eV with harder PAW files for the light elements moved 20 shifts by a mean 0.01 eV (0.7%). Like atoms' core levels in the perfect cells differ by up to 0.04 eV, and mostly by under 0.01, so a shift of under 0.1 eV means little. Searching 61 defects again, with three times the random moves, found a lower state at 7 of their 183 stable charges (4%).", "notes": ["H has no core level.", "In our tests on a few gas molecules, the frozen core of this PAW file for Al put two Al 2p shifts a mean 0.15 eV (12%) off all-electron ΔSCF's in PySCF."], "lines": [{"line": "Al 2p", "atom": "Al2", "which": "the Al whose bonds the defect changes most, or one of several such, which is on or near a site of its own, 1.7 Å from the nearest part of the defect", "neighbours_in_r²SCAN": "1 H at 1.74 Å and 4 N at 1.91 to 1.98 Å", "Bader_charge_in_r²SCAN_e": 2.41, "against": "the line of Al in the perfect crystal", "shift_eV": {"r²SCAN": -0.7, "HSE06": -0.7, "PBEsol": -0.7}, "agreement_between_methods": "The three methods agree on the sign. They span 0.00 eV, or 0% of their mean size.", "parts_in_r²SCAN_eV": {"initial_state": -0.62, "screening": -0.08}, "alignment_and_images_included_in_r²SCAN_eV": -0.39, "reference_sites_in_r²SCAN": [{"neighbours": "4 N at 1.89 to 1.90 Å", "Bader_charge_e": 2.4}]}, {"line": "N 1s", "atom": "N6", "which": "of the N at and around the defect, the one with the largest initial-state shift, which is on or near a site of its own, 2.3 Å from the nearest part of the defect", "neighbours_in_r²SCAN": "4 Al at 1.84 to 1.91 Å", "Bader_charge_in_r²SCAN_e": -2.38, "against": "the line of N in the perfect crystal", "shift_eV": {"r²SCAN": -0.93, "HSE06": -0.93, "PBEsol": -0.88}, "agreement_between_methods": "The three methods agree on the sign. They span 0.05 eV, or 5% of their mean size.", "parts_in_r²SCAN_eV": {"initial_state": -0.92, "screening": -0.01}, "alignment_and_images_included_in_r²SCAN_eV": -0.38, "reference_sites_in_r²SCAN": [{"neighbours": "4 Al at 1.89 to 1.90 Å", "Bader_charge_e": -2.4}]}], "structure_in_r²SCAN": {"shape": "One H lies between the sites, with 3 Al at 1.74 to 1.75 Å.", "largest_force_eV_per_Å": 0.02, "triplet_above_the_closed_shell_at_this_structure_and_k_point_eV": 4.76, "nearest_and_most_shifted_atoms": {"columns": "atom, x, y and z (Å from the defect's middle), Bader charge (e), and initial-state shift (eV; Al 2p and N 1s) from its own site in the perfect crystal, or for one of the defect's own atoms from its reference", "rows": ["H1 0.000 0.000 0.000 -0.85 –", "Al2 0.000 1.650 -0.568 +2.41 -0.62", "Al3 -1.429 -0.825 -0.570 +2.41 -0.61", "Al4 1.430 -0.825 -0.571 +2.41 -0.60", "N5 -1.630 0.942 -1.268 -2.38 -0.91", "N6 1.630 0.943 -1.269 -2.38 -0.92", "N7 0.001 -1.884 -1.269 -2.38 -0.91", "N8 1.583 -0.914 1.353 -2.38 -0.64", "N9 -1.584 -0.913 1.354 -2.38 -0.64", "N10 -0.001 1.831 1.357 -2.38 -0.63", "Al11 -0.001 -1.788 1.895 +2.40 -0.42", "Al12 1.548 0.894 1.897 +2.40 -0.42", "Al13 -1.549 0.895 1.898 +2.40 -0.42", "Al14 -1.566 0.904 -3.122 +2.40 -0.56", "Al15 1.566 0.904 -3.122 +2.40 -0.56", "Al16 0.000 -1.810 -3.123 +2.40 -0.55"]}, "primitive_cell_Å": ["3.1071 0.0000 0.0000", "-1.5536 2.6908 0.0000", "0.0000 0.0000 4.9789"], "supercell_matrix": [[-4, 0, 0], [1, -2, 2], [2, 5, 0]], "nearest_image_Å": 12.4}, "run_times": ["r²SCAN relaxation in VASP, with core levels and a triplet's single point (161 atoms): 769 s on 16 vCPUs (AMD EPYC).", "r²SCAN relaxation of the perfect cell in VASP, with core levels (160 atoms): 205 s on 16 vCPUs (AMD EPYC).", "r²SCAN single point in VASP, and its Bader charges in critic2, 2 runs (160 to 161 atoms): 245 to 486 s each on 16 vCPUs (AMD EPYC, Intel Xeon).", "r²SCAN single points without a core hole and with each, in VASP, from a semilocal warm-up, 3 runs (160 to 161 atoms): 252 to 452 s each on 16 vCPUs (AMD EPYC, Intel Xeon).", "HSE06 single point without a core hole, in VASP, from a semilocal warm-up, 2 runs (160 to 161 atoms): 539 to 627 s each on 16 vCPUs (AMD EPYC, Intel Xeon).", "HSE06 single point with a core hole, in VASP, from a semilocal warm-up, 4 runs (160 to 161 atoms): 383 to 629 s each on 16 vCPUs (AMD EPYC).", "PBEsol single points without a core hole and with each, in VASP, from a semilocal warm-up, 3 runs (160 to 161 atoms): 89 to 165 s each on 16 vCPUs (AMD EPYC, Intel Xeon).", "PBEsol single point without a core hole, in VASP, from a semilocal warm-up (160 atoms): 59 s on 16 vCPUs (Intel Xeon)."]}